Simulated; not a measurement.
{"formula": "LaRhTiO6", "space_group": "C2", "property": "orbital make-up of the electronic states", "method": {"name": "r²SCAN, with Löwdin's projections of the states", "program": "our DFT code", "known_error": "In our tests on 61 crystals, our DFT code and VASP agreed within 0.05 eV on a centre and 1 point on a share nine times in ten, but another choice of orbitals often changes a share by 10 to 60% of itself, and typically moves a centre by 0.1 eV, or by 0.3 for an early metal's d and 0.7 for a metal's p."}, "notes": ["Our DFT code projects the states on free atoms' orbitals, made orthogonal by Löwdin's method, and our own script averages over energy, so counts and shares are approximate.", "A shell's centre is the mean energy of the middle 80% of its filled states, over all its element's atoms, and its marks are the means around their 10% and 90% points. Its count includes its share of the bonds, so a formally empty shell has one too.", "What a shell has below the lowest energy that is counted, as in the 2s bands of N, O and F, is left out, so its count can be short.", "Energies are from the valence-band top, and states are counted down to −12 eV. A shell may have gaps between its marks, so its centre is a mean and needn't be a level. Weight in a distant band can pull a mark far out, and the centre too.", "The shares of the highest filled and the lowest empty state are means over any states that are degenerate with them. Those within 0.3 eV can differ, since a flatter band nearby can outweigh that state.", "The rest of the states lies in shells that aren't named, such as most elements' outer s, or in no orbital, as between the atoms. Most metals' empty p shells aren't projected on, so their neighbours' counts and shares take in part of that weight.", "The d shell of La is wide enough to take in part of the neighbours' states, so its weight in the filled states can be too high.", "The f shell of La is empty in the free atom, so its count is mixed in from other states, and its weight in the filled states depends much on the projection.", "The remaining notes are on the crystal's structure and ground state.", "r²SCAN can choose the wrong magnetic order, or give one to a crystal that really has none."], "caution": "The crystal's structure or ground state is in some doubt; see the notes after the results.", "values": {"filled_shells": {"La 5d": {"electrons_per_atom": 1.0, "centre_eV": -3.45, "lower_mark_eV": -5.7, "upper_mark_eV": -1.3}, "La 4f": {"electrons_per_atom": 0.2, "centre_eV": -2.45, "lower_mark_eV": -4.7, "upper_mark_eV": -0.8}, "Rh 4d": {"electrons_per_atom": 6.7, "centre_eV": -4.1, "lower_mark_eV": -6.1, "upper_mark_eV": -0.4}, "Ti 3d": {"electrons_per_atom": 2.0, "centre_eV": -3.48, "lower_mark_eV": -5.4, "upper_mark_eV": -1.4}, "O 2p": {"electrons_per_atom": 4.8, "centre_eV": -2.9, "lower_mark_eV": -5.4, "upper_mark_eV": -1.1}}, "shares_within_0.3_eV_of_the_valence_band_top_percent": {"Rh 4d": 48, "O 2p": 43, "Ti 3d": 4, "La 5d": 2, "La 4f": 1, "the rest": 2}, "shares_within_0.3_eV_of_the_conduction_band_bottom_percent": {"Rh 4d": 50, "O 2p": 42, "Ti 3d": 3, "La 5d": 2, "La 4f": 1, "the rest": 3}, "shares_of_the_highest_filled_state_percent": {"Rh 4d": 47, "O 2p": 46, "Ti 3d": 3, "La 4f": 1, "the rest": 3}, "shares_of_the_lowest_empty_state_percent": {"Rh 4d": 52, "O 2p": 37, "Ti 3d": 5, "La 5d": 1, "La 4f": 1, "the rest": 3}, "other_spins_edge_below_the_valence_band_top_eV": 0.18, "other_spins_edge_above_the_conduction_band_bottom_eV": 1.92, "top_and_bottom_have_opposite_spins": false}, "structure": {"cell": {"a": 11.25, "b": 8.708, "c": 5.234, "beta": 114.89}, "sites": [["La", "2a", 0, 0, 0], ["La", "2b", 0, 0.4039, 0.5], ["Rh", "4c", 0.2465, 0.7822, 0.7167], ["Ti", "4c", 0.2255, 0.6261, 0.1942], ["O", "4c", 0.1379, 0.2376, 0.8919], ["O", "4c", 0.143, 0.157, 0.3978], ["O", "4c", 0.1429, 0.462, 0.2809], ["O", "4c", 0.1442, 0.7879, 0.2871], ["O", "4c", 0.1448, 0.6166, 0.7904], ["O", "4c", 0.1483, 0.9359, 0.7801]], "relaxed_in": "r²SCAN", "starting_structure": "a calculated one from the Alexandria database"}, "ground_state": {"method": "r²SCAN", "program": "our DFT code", "energy_above_hull_meV_per_atom": 92, "magnetic_order": "ferromagnetic", "kind_of_order_is_decided_in_this_method": false}, "notes_on_the_results": {"notes": ["The remaining notes are on the crystal's structure and ground state.", "The crystal's relaxation began in space group P312 with 9 atoms in the primitive cell, and didn't keep that symmetry.", "The magnetic order is undecided, since an order that lay near or below parallel spins in rougher runs has no final run on this structure.", "Without a U, the gap in r²SCAN of a compound with moments on an open d shell can be several times too narrow.", "The ground state leaves out spin–orbit coupling, which is strong on Rh, and can change or remove the moments, and with them the order and any gap."]}, "run_times": {"this_property": ["Our DFT code, r²SCAN single point with density of states (36 atoms, 5×5×5 k-mesh, 9×9×9 k-mesh for the density of states, spin-polarised): 13 min on 16 vCPUs (AMD EPYC)."]}}